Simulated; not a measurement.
{"formula": "Ti2RhCu", "space_group": "P4/mmm", "property": "electric field gradients and quadrupole couplings", "method": {"name": "r²SCAN", "program": "dft", "known_error": "In our tests on 74 crystals, none a known magnet or with a U, 83 quadrupole couplings lay typically 10% from the measured ones, but small ones can be far off, and in four salts with nearly degenerate d orbitals Fe's Mössbauer splittings were mostly 1.6 to 3 times too large."}, "notes": ["The gradients are for atoms at rest. Vzz is the tensor's principal value of largest size. A coupling is the size of eQVzz/h, for the isotope's tabulated quadrupole moment Q (Stone, IAEA, INDC(NDS)-0833, 2021).", "The gradients are those of the magnetic state, whose order, uneven filling of the orbitals or slight distortion can give a site a gradient or an asymmetry that the structure's symmetry forbids. Where it makes a site's atoms differ, the largest is given. An NQR line leaves out the hyperfine field of that order, which would split it."], "caution": "Some of these results are doubtful; see the notes after them.", "structure": {"cell": {"a": 2.983, "c": 6.522}, "sites": [["Ti", "2g", 0, 0, 0.2536], ["Rh", "1c", 0.5, 0.5, 0], ["Cu", "1d", 0.5, 0.5, 0.5]], "relaxed_in": "r²SCAN", "starting_structure": "a calculated one from the Alexandria database"}, "values": {"sites": {"Ti": {"Vzz_1e21_V_per_m2": 0.42, "asymmetry": 0.0, "isotope": "49Ti", "quadrupole_coupling_size_MHz": 2.53, "highest_NQR_line_MHz": 0.542}, "Rh": {"Vzz_1e21_V_per_m2": 1.21, "asymmetry": 0.0}, "Cu": {"Vzz_1e21_V_per_m2": 3.53, "asymmetry": 0.0, "Vzz_axis": "along c", "isotope": "63Cu", "quadrupole_coupling_size_MHz": 18.8, "highest_NQR_line_MHz": 9.4}}}, "ground_state": {"method": "r²SCAN", "program": "dft", "energy_above_hull_meV_per_atom": 65, "magnetic_order": "antiferromagnetic"}, "notes_on_the_results": {"notes": ["By Löwdin's projections, Cu's d orbitals hold 9.65 electrons, and dxy + dx²−y² − (dxz + dyz)/2 − dz² is +0.01, with z along the axis of Vzz. These counts move charge from anions to cations, so they compare only between sites with like neighbours, and to about 0.03 electron. A positive imbalance makes Vzz more positive, but uneven p orbitals, which aren't counted, often outweigh it.", "At Ti and Rh, a coarser mesh of k-points may change the gradient by up to a quarter, or by 0.04 × 10²¹ V/m² where it is small.", "The remaining notes are on the crystal's structure and ground state.", "DFT often gives a metal weak moments that the real one lacks, so this one's may not be real."]}, "run_times": {"this_property": ["r²SCAN single point with electric field gradients, 2 runs (4 atoms, spin-polarised): 48 s (6,498 k-points) and 2.8 min (17,248 k-points) on 16 vCPUs.", "r²SCAN single point (4 atoms, 3,388 k-points, spin-polarised): 2.5 min on 4 vCPUs (Intel Xeon).", "Together these used 68 vCPU-minutes."]}}